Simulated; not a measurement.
{"formula": "K3Pu2HfSe6", "space_group": "C2/m", "property": "band gap", "method": {"name": "HSE06, without phonons or spin–orbit coupling", "program": "dft", "known_error": "In our tests HSE06 left no gap in two magnets that are measured to have one of about 1 eV or more."}, "notes": ["The calculation keeps the crystal's symmetry, so it could miss a gap that needs orbitals or charges to order, or atoms to pair.", "The remaining notes are on the crystal's structure and ground state.", "A partly filled 5f shell has several states in r²SCAN, and a calculation can end in one that is up to 0.1 eV per atom above the lowest, with another gap and another ranking of the magnetic orders. In our tests, r²SCAN's volumes for metals with moments on plutonium ran from 6% too small to 10% too large.", "The ground state's moments on plutonium are the spins alone, without the orbital moments that spin–orbit coupling brings. The real moments on plutonium, and their order, may be quite different, and in many such metals they vanish.", "DFT can miss strong correlation in the 5f bands of plutonium, so the real states at the Fermi level may be quite different.", "r²SCAN+rVV10 can give a metal moments that are too large, or that the real one lacks, and can choose the wrong order."], "caution": "The crystal's structure or ground state is in some doubt; see the notes after the results.", "structure": {"cell": {"a": 7.209, "b": 12.603, "c": 7.905, "beta": 107.99}, "sites": [["K", "2a", 0, 0, 0], ["K", "4g", 0, 0.3276, 0], ["Pu", "4h", 0, 0.1657, 0.5], ["Hf", "2d", 0, 0.5, 0.5], ["Se", "4i", 0.2598, 0, 0.7082], ["Se", "8j", 0.2231, 0.3457, 0.7062]], "relaxed_in": "r²SCAN+rVV10", "starting_structure": "a calculated one from the Alexandria database"}, "values": {"band_gap_eV": 0.0}, "ground_state": {"method": "r²SCAN+rVV10", "program": "dft", "energy_above_hull_meV_per_atom": 7, "band_gap_eV": 0.0, "band_gap_with_spin_orbit_eV": 0.0, "magnetic_order": "ferromagnetic", "kind_of_order_is_decided_in_this_method": false}, "notes_on_the_results": {"notes": ["It isn't counted as a half-metal in HSE06: the minority spin has a gap of 2.98 eV, but the Fermi level lies at or beyond its upper edge.", "The remaining notes are on the crystal's structure and ground state.", "The magnetic order is undecided, since the lowest states are too close to rank with confidence."]}, "run_times": {"this_property": ["HSE06 single point with band energies, with its SCF unconverged, 2 runs (12 atoms, 45 k-points, bands at 12 k-points, spin-polarised): 2.2 to 4.7 min each on 16 vCPUs.", "PBEsol+U single point, 4 runs (12 atoms, 8 k-points, spin-polarised): 18 s to 2.5 min each on 4 vCPUs (Intel Xeon), summing to 4.9 min.", "PBEsol+U search for the lowest filling of the orbitals (12 atoms, 8 k-points, spin-polarised, light settings): 9.0 min on 4 vCPUs (Intel Xeon).", "HSE06 single point with band energies (12 atoms, 45 k-points, bands at 12 k-points, spin-polarised): 29 min on 32 vCPUs (Intel Xeon).", "Together these used 18 vCPU-hours."]}}